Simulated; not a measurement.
{"material": "amorphous SiO₂/largely crystalline HfO₂ with an oxide layer of 75% Li and 25% Sc", "family": "dipole layers between amorphous silica and largely crystalline hafnia", "design": {"dopant": "Li", "codopant": "Sc", "share": 25}, "added_cations_1e14_per_cm2": {"Li": 5.44, "Sc": 1.81}, "method": "Learned potentials made this structure. NEP89 quenched the two films, and PET-MAD relaxed them, and then, with every mass set to 25 u, melted the middle of the stack at 5000 K, held it at 3200 K for 4.5 ps, cooled it to 1400 K in 9 ps and then to 100 K, and relaxed it. r²SCAN at 500 eV (PAW, Γ point, dipole correction) then relaxed it for up to 12 steps, towards 0.12 eV/Å. Atoms tagged 0 stayed where the potentials put them, and those tagged 2 moved as one body. The undoped stacks' and crystalline oxides' values were calculated beforehand in the DFT code, with the same PAW files. A threshold shift is the vacuum step of a blank, which is the same stack with a layer of HfO₂, less this stack's.", "check_against_measurements": "This method missed its check: for six elements, differences between mean shifts were 0.32 V off, where 0.25 was allowed and predicting no change gives 0.44. That supports a large change's direction, and not its size. The other quantities are unchecked. No measured shift was compared for Li. Measured with Sc alone, in other stacks: −0.05 V for a whole film of its oxide, with fixed charge taken out (Adachi et al., ECS Transactions 11(4), 157, 2007).", "limits": "There is no silicon channel, gate metal or fixed charge, and the layer was put at the interface by hand. The potentials have no explicit long-range electrostatics. PET-MAD's energies favour large dipoles more than r²SCAN's do, so it probably exaggerates differences between layers. The slab's free faces can set its gap. The melt's height is fixed by an assumed volume for each oxide, which the added thickness mostly repeats.", "note": "This is one small glass. Its step scatters from glass to glass by 0.6 to 1.2 V, depending on the layer, so only the mean of many is a prediction. A state's shares are as the DFT code divides it among the atoms, and another division would give other shares.", "zero_of_the_shifts": "The blank only adds HfO₂ to HfO₂, which should shift nothing, yet its vacuum step lies 0.26 ± 0.05 V from that of the stack with no layer, for an unknown cause. So the zero of these shifts is unsure by about that much, and those from the blank were mostly more negative than the measured ones.", "threshold_shift_of_all_cells_V": {"mean": -0.676, "standard_error": 0.066, "cells": 127, "mean_from_the_stack_with_no_layer": -0.414}, "r2SCAN": {"vacuum_step_hafnia_less_silica_eV": -0.051, "slab_gap_eV": 4.121, "highest_filled_state_shares": {"O": 0.96, "Si": 0.0, "Hf": 0.04, "Li": 0.0, "Sc": 0.0}, "lowest_empty_state_shares": {"O": 0.57, "Si": 0.16, "Hf": 0.07, "Li": 0.06, "Sc": 0.14}, "threshold_shift_V": -1.442, "largest_force_left_eV_per_angstrom": 0.041, "dopants": {"Li": {"effective_coordination_number": 3.01, "oxygen_bond_angstrom": 1.988, "share_of_its_oxygens_on_Si": 0.74, "share_of_its_oxygens_on_Hf": 0.58}, "Sc": {"effective_coordination_number": 4.83, "oxygen_bond_angstrom": 2.059, "share_of_its_oxygens_on_Si": 0.8, "share_of_its_oxygens_on_Hf": 0.4}}, "Si_O_Si_bridges": 39, "oxygens_on_one_Si": 18, "O_O_bonds": 0}, "HSE06_on_that_structure": {"vacuum_step_hafnia_less_silica_eV": -0.159, "slab_gap_eV": 5.183}, "structure_from_the_learned_potentials": {"cell_angstrom": [10.5, 10.5, 28.0], "elements": "O Si Si O O Si Si O O Si O O Si O O O O O Si O O O O O O O O O Si O O Si O O O Si Si O O O Si O O O Si O O Si O O Si Si Si O Si O O O O Si O O Si Si Si O Si Si O O O O Hf Hf O Hf Hf O O O Hf Hf O O O O O O O O O O Hf O O O Hf Hf Hf O O O O O O Hf O Hf O O O O O O O O O Hf Hf Hf O O O Hf O O O Hf O O Hf Hf Hf O O Hf O O Hf O O Hf O Hf O Li Sc O Li Li O Sc O O Li Li O Li", "tags": "10001011111010010011000010101010111011110000100001011100011010100010011012111211221212221212222112122111222112121122222121111112121121222211112211111111111111", "positions_angstrom": [[9.69, 8.581, 12.228], [2.773, 7.508, 6.216], [5.548, 6.995, 7.02], [3.584, 1.217, 7.961], [1.929, 2.578, 9.763], [3.217, 6.475, 8.726], [9.674, 5.064, 10.745], [0.259, 0.228, 14.765], [10.399, 10.467, 10.274], [3.152, 10.078, 11.75], [7.463, 2.573, 9.402], [2.497, 7.604, 7.815], [4.971, 1.613, 12.995], [8.548, 8.969, 6.058], [0.393, 4.509, 6.794], [8.682, 1.039, 12.178], [6.854, 7.806, 7.532], [10.115, 5.268, 9.157], [3.227, 1.694, 9.488], [4.034, 8.764, 11.52], [9.142, 8.653, 8.628], [6.147, 5.694, 6.258], [2.276, 0.732, 5.828], [8.913, 0.657, 7.595], [9.281, 3.552, 11.057], [10.33, 0.14, 5.451], [2.195, 8.586, 15.309], [8.212, 4.478, 7.502], [0.774, 9.401, 15.523], [4.796, 1.503, 5.678], [6.05, 4.369, 10.695], [2.027, 4.667, 6.748], [3.293, 6.54, 10.337], [6.979, 9.448, 12.123], [3.076, 0.311, 10.336], [0.05, 9.358, 9.048], [3.448, 3.741, 14.075], [1.649, 9.675, 12.251], [4.645, 2.365, 9.93], [4.022, 6.415, 12.849], [6.69, 4.342, 6.959], [7.545, 0.778, 5.334], [4.416, 7.71, 6.064], [2.776, 3.269, 6.338], [7.385, 0.377, 11.526], [5.593, 3.934, 8.101], [2.401, 5.958, 5.78], [9.656, 5.201, 7.61], [9.346, 6.672, 6.999], [2.225, 4.73, 13.646], [8.824, 0.057, 6.063], [0.361, 9.239, 11.387], [0.631, 4.69, 13.289], [0.792, 8.302, 10.075], [1.202, 10.078, 6.156], [2.55, 5.073, 8.236], [4.798, 6.534, 8.38], [0.552, 5.221, 11.691], [2.912, 2.74, 15.194], [6.364, 1.635, 6.092], [4.125, 3.04, 12.706], [6.475, 1.238, 7.674], [5.945, 3.235, 9.567], [3.366, 1.736, 6.445], [7.773, 1.135, 8.657], [0.888, 9.844, 7.746], [4.319, 7.205, 11.502], [8.456, 7.984, 7.324], [6.737, 3.186, 5.846], [5.949, 6.922, 11.389], [7.578, 0.121, 9.898], [1.851, 8.677, 5.562], [4.765, 0.838, 18.402], [4.679, 2.051, 22.24], [6.18, 1.828, 17.334], [8.042, 1.021, 18.432], [2.613, 3.419, 17.033], [2.928, 0.902, 22.664], [5.58, 1.758, 14.479], [3.858, 0.448, 12.908], [2.926, 9.968, 21.136], [6.432, 9.967, 21.135], [1.157, 10.015, 17.047], [4.679, 3.304, 20.658], [8.649, 0.271, 16.739], [6.431, 8.594, 22.605], [9.929, 8.593, 22.616], [8.19, 8.556, 20.653], [8.517, 6.166, 11.036], [2.927, 6.155, 22.665], [7.722, 7.163, 14.102], [4.679, 0.579, 20.849], [9.926, 4.713, 21.141], [8.178, 5.832, 20.845], [6.43, 0.902, 22.663], [1.468, 7.702, 18.081], [8.325, 4.689, 18.11], [4.678, 7.301, 22.236], [1.291, 0.838, 18.585], [1.171, 8.555, 20.653], [8.181, 3.306, 20.656], [10.067, 8.325, 15.703], [6.453, 10.392, 19.048], [9.458, 6.349, 17.447], [1.178, 0.583, 20.847], [2.925, 4.715, 21.143], [4.677, 5.829, 20.85], [9.77, 1.612, 15.841], [2.812, 4.949, 18.956], [6.43, 3.343, 22.611], [4.566, 4.155, 17.047], [8.181, 0.582, 20.844], [1.46, 4.983, 16.699], [4.287, 7.21, 17.452], [1.178, 3.304, 20.66], [2.924, 8.595, 22.604], [6.429, 6.154, 22.663], [8.181, 2.049, 22.238], [6.429, 4.716, 21.14], [6.473, 3.462, 15.378], [4.68, 8.554, 20.653], [4.793, 4.54, 14.531], [8.69, 2.776, 17.674], [7.874, 7.718, 12.265], [10.374, 5.796, 14.201], [6.527, 5.029, 18.963], [8.225, 2.423, 14.938], [8.18, 7.301, 22.236], [10.05, 4.642, 19.115], [9.924, 3.341, 22.614], [9.094, 6.585, 15.43], [3.022, 8.727, 17.26], [1.175, 7.302, 22.237], [3.051, 2.035, 18.458], [9.926, 6.15, 22.665], [9.929, 9.963, 21.138], [9.928, 0.898, 22.666], [1.176, 5.83, 20.849], [4.662, 5.559, 18.396], [7.655, 4.988, 16.176], [4.422, 10.191, 16.862], [0.961, 5.867, 18.354], [2.928, 3.344, 22.616], [1.178, 2.048, 22.242], [7.075, 4.11, 13.488], [6.776, 5.948, 10.048], [5.577, 4.967, 12.566], [2.917, 10.049, 18.975], [2.8, 6.895, 14.241], [5.832, 0.487, 15.838], [0.812, 2.198, 17.138], [8.622, 2.858, 12.876], [6.151, 1.424, 11.899], [10.489, 3.247, 13.574], [10.239, 8.715, 17.856], [1.885, 4.37, 10.112], [9.908, 0.155, 19.04], [0.194, 1.995, 10.537]]}, "structure_after_r2SCAN": {"cell_angstrom": [10.5, 10.5, 28.0], "elements": "O Si Si O O Si Si O O Si O O Si O O O O O Si O O O O O O O O O Si O O Si O O O Si Si O O O Si O O O Si O O Si O O Si Si Si O Si O O O O Si O O Si Si Si O Si Si O O O O Hf Hf O Hf Hf O O O Hf Hf O O O O O O O O O O Hf O O O Hf Hf Hf O O O O O O Hf O Hf O O O O O O O O O Hf Hf Hf O O O Hf O O O Hf O O Hf Hf Hf O O Hf O O Hf O O Hf O Hf O Li Sc O Li Li O Sc O O Li Li O Li", "tags": "10001011111010010011000010101010111011110000100001011100011010100010011012111211221212221212222112122111222112121122222121111112121121222211112211111111111111", "positions_angstrom": [[9.779, 8.539, 12.222], [2.773, 7.508, 6.216], [5.548, 6.995, 7.02], [3.584, 1.217, 7.961], [1.977, 2.573, 9.801], [3.217, 6.475, 8.726], [9.744, 5.005, 10.747], [0.495, 0.114, 14.656], [10.46, 10.447, 10.285], [3.248, 10.018, 11.708], [7.488, 2.574, 9.383], [2.497, 7.604, 7.815], [5.066, 1.558, 12.941], [8.548, 8.969, 6.058], [0.393, 4.509, 6.794], [8.768, 0.975, 12.136], [6.854, 7.806, 7.532], [10.115, 5.268, 9.157], [3.262, 1.682, 9.498], [4.142, 8.722, 11.429], [9.142, 8.653, 8.628], [6.147, 5.694, 6.258], [2.276, 0.732, 5.828], [8.913, 0.657, 7.595], [9.337, 3.498, 11.046], [10.33, 0.14, 5.451], [2.414, 8.412, 15.089], [8.212, 4.478, 7.502], [1.02, 9.265, 15.367], [4.796, 1.503, 5.678], [6.107, 4.361, 10.684], [2.027, 4.667, 6.748], [3.332, 6.501, 10.337], [7.056, 9.41, 12.134], [3.131, 0.285, 10.315], [0.05, 9.358, 9.048], [3.572, 3.667, 14.001], [1.756, 9.583, 12.203], [4.684, 2.349, 9.92], [4.125, 6.364, 12.807], [6.69, 4.342, 6.959], [7.545, 0.778, 5.334], [4.416, 7.71, 6.064], [2.776, 3.269, 6.338], [7.458, 0.327, 11.509], [5.593, 3.934, 8.101], [2.401, 5.958, 5.78], [9.656, 5.201, 7.61], [9.346, 6.672, 6.999], [2.338, 4.638, 13.567], [8.824, 0.057, 6.063], [0.44, 9.195, 11.368], [0.744, 4.57, 13.239], [0.806, 8.27, 10.03], [1.202, 10.078, 6.156], [2.55, 5.073, 8.236], [4.798, 6.534, 8.38], [0.656, 5.119, 11.645], [3.077, 2.605, 15.074], [6.364, 1.635, 6.092], [4.235, 2.976, 12.633], [6.475, 1.238, 7.674], [5.97, 3.234, 9.564], [3.366, 1.736, 6.445], [7.773, 1.135, 8.657], [0.888, 9.844, 7.746], [4.418, 7.16, 11.467], [8.456, 7.984, 7.324], [6.737, 3.186, 5.846], [6.054, 6.904, 11.365], [7.61, 0.098, 9.875], [1.851, 8.677, 5.562], [5.097, 0.56, 18.215], [5.023, 1.668, 22.04], [6.431, 1.652, 17.156], [8.401, 0.806, 18.338], [2.869, 3.192, 16.948], [3.272, 0.52, 22.464], [5.707, 1.681, 14.408], [3.966, 0.38, 12.862], [3.27, 9.585, 20.936], [6.775, 9.584, 20.935], [1.505, 9.823, 16.87], [5.022, 2.921, 20.458], [8.954, 0.117, 16.609], [6.775, 8.211, 22.405], [10.273, 8.21, 22.416], [8.533, 8.173, 20.453], [8.61, 6.11, 11.097], [3.27, 5.772, 22.465], [7.837, 7.105, 14.102], [5.023, 0.196, 20.649], [10.27, 4.33, 20.941], [8.522, 5.449, 20.645], [6.773, 0.519, 22.463], [1.783, 7.478, 17.847], [8.644, 4.508, 17.988], [5.022, 6.918, 22.037], [1.628, 0.578, 18.43], [1.514, 8.172, 20.453], [8.525, 2.923, 20.456], [10.305, 8.194, 15.592], [6.809, 10.145, 18.848], [9.745, 6.2, 17.372], [1.521, 0.2, 20.648], [3.269, 4.332, 20.943], [5.021, 5.446, 20.65], [9.992, 1.52, 15.726], [3.138, 4.66, 18.759], [6.774, 2.96, 22.411], [4.905, 3.908, 16.896], [8.524, 0.199, 20.644], [1.724, 4.76, 16.567], [4.582, 6.963, 17.28], [1.521, 2.921, 20.461], [3.268, 8.212, 22.404], [6.772, 5.771, 22.463], [8.524, 1.666, 22.038], [6.772, 4.333, 20.94], [6.58, 3.308, 15.417], [5.023, 8.171, 20.453], [4.896, 4.474, 14.477], [8.976, 2.588, 17.517], [7.966, 7.687, 12.281], [10.476, 5.678, 14.128], [6.823, 4.739, 18.802], [8.361, 2.276, 14.889], [8.524, 6.918, 22.036], [10.403, 4.361, 18.918], [10.268, 2.958, 22.414], [9.25, 6.487, 15.384], [3.332, 8.502, 17.022], [1.519, 6.92, 22.037], [3.385, 1.748, 18.285], [10.269, 5.767, 22.465], [10.272, 9.58, 20.938], [10.272, 0.515, 22.466], [1.52, 5.447, 20.649], [4.978, 5.332, 18.241], [7.896, 4.85, 16.1], [4.768, 9.938, 16.652], [1.28, 5.664, 18.218], [3.272, 2.961, 22.416], [1.521, 1.666, 22.043], [7.175, 4.017, 13.483], [6.929, 5.898, 10.103], [5.721, 4.94, 12.59], [3.264, 9.747, 18.773], [2.853, 6.738, 14.129], [6.145, 0.303, 15.642], [1.094, 1.987, 17.051], [8.688, 2.781, 12.884], [6.235, 1.384, 11.834], [10.615, 3.124, 13.534], [10.538, 8.439, 17.645], [2.028, 4.36, 10.218], [10.237, -0.124, 18.864], [0.244, 1.982, 10.593]]}, "run_times": ["melt and quench of 2 cells with the learned potential PET-MAD, 64 runs (158 atoms): 2,094 to 6,253 s each on 4 vCPUs (AMD EPYC, Intel Xeon).", "r²SCAN relaxation, 127 runs (158 atoms): 86 to 1,004 s each on 16 vCPUs (AMD EPYC, Intel Xeon).", "HSE06 single point, 4 runs (158 atoms): 359 to 595 s each on 16 vCPUs (AMD EPYC, Intel Xeon)."]}